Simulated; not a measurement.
{"formula": "V2MnGa2", "space_group": "C2/m", "property": "magnetic ground state among collinear orders", "method": {"name": "r²SCAN", "program": "dft", "known_error": "On metals of V to Ni other than oxides and halides in our tests, it told rightly whether a magnet has a net moment or is an antiferromagnet in 82 of 96, made strong magnets' net moments 14% too large on average, and gave moments to 13 of 22 that have no magnetic order. Its competing phases and elements may have used any of our builds. Put on one zero, their energies agreed within 0.13 meV per atom in nine of ten, but about one magnetic run in fifty ended in another state."}, "notes": ["The moments are spins alone, and a site's is that within a sphere whose radius is about 0.4 of its atom's shortest bond.", "Plain r²SCAN's moments in the antiferromagnetic metals that we tested were about right where the measured ones are large, but 1 to 2 μB too high where those are about 2 μB or less. Plain r²SCAN also gives moments, small or large, to many metals that have no magnetic order.", "r²SCAN's large moments on V made several metals' volumes over 5% too large in our tests."], "caution": "Some of these results are doubtful; see the notes after them.", "structure": {"cell": {"a": 9.121, "b": 3.229, "c": 6.542, "beta": 133.4}, "sites": [["V", "4i", 0.3971, 0, 0.6106], ["Mn", "2a", 0, 0, 0], ["Ga", "4i", 0.2026, 0, 0.7927]], "relaxed_in": "r²SCAN", "starting_structure": "a calculated one from the Alexandria database"}, "values": {"magnetic_order": "antiferromagnetic", "kind_of_order_is_decided_in_this_method": true, "net_moment_μB_per_formula_unit": 0.0, "site_moments_μB": {"V": [1.55, -1.55], "Mn": [2.98, -2.98], "Ga": [0.04, -0.04]}, "list_of_orders": [{"order": "the ground state's order (spins opposed in all of the V–V pairs at 2.56 Å, all of the Mn–V pairs at 2.59 Å and none of the V–V pairs at 3.06 Å)", "energy_meV_per_magnetic_atom": -148}, {"order": "spins opposed in all of the V–V pairs at 2.56 Å, all of the Mn–V pairs at 2.59 Å and all of the V–V pairs at 3.06 Å", "energy_meV_per_magnetic_atom": -101}, {"order": "spins opposed in none of the V–V pairs at 2.56 Å, all of the Mn–V pairs at 2.59 Å and all of the V–V pairs at 3.06 Å (0.6 μB on V)", "energy_meV_per_magnetic_atom": -24}, {"order": "parallel spins on Mn with V opposed (0.5 μB on V)", "energy_meV_per_magnetic_atom": 0}]}, "ground_state": {"method": "r²SCAN", "program": "dft", "energy_above_hull_meV_per_atom": 64}, "notes_on_the_results": {"notes": ["By their coarse meshes of k-points, the list's energies can be several meV off.", "Spins are opposed in all of the V–V pairs at 2.56 Å and in all of the Mn–V pairs at 2.59 Å. The spins form alternating (010) layers, 1.6 Å apart.", "This is the lowest state found from 20 collinear starts. The list's distances and energies, per V or Mn atom, are from rougher runs with fewer k-points, on one structure close to the final one. With the two compared states relaxed and with the full k-points, this state lies 132 meV per V or Mn atom below the state whose large Mn spins are parallel. The list leaves out further states, from +36 up."]}}